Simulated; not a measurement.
{"formula": "ScPd4Ag", "space_group": "C2/m", "property": "electric field gradients and quadrupole couplings", "method": {"name": "r²SCAN", "program": "our DFT code", "known_error": "In our tests on 74 crystals, 83 quadrupole couplings of various elements lay typically 10% from the measured ones, and within 25% four times in five, though small ones can be far off."}, "notes": ["The gradients are for atoms at rest. Vzz is the tensor's principal value of largest size. A coupling is the size of eQVzz/h, for the isotope's tabulated quadrupole moment Q (Stone, IAEA, INDC(NDS)-0833, 2021). A site's number counts its element's sites in the structure's order."], "caution": "Some of these results are doubtful; see the notes after them.", "values": {"sites": {"Sc": {"Vzz_1e21_V_per_m2": 1.43, "asymmetry": 0.38, "Vzz_axis": "along c (towards a neighbouring Ag)", "isotope": "45Sc", "quadrupole_coupling_size_MHz": 7.61, "highest_NQR_line_MHz": 1.61}, "Pd1": {"Vzz_1e21_V_per_m2": 4.21, "asymmetry": 0.96, "isotope": "105Pd", "quadrupole_coupling_size_MHz": 67.2, "highest_NQR_line_MHz": 17.9}, "Pd2": {"Vzz_1e21_V_per_m2": -3.97, "asymmetry": 0.18, "isotope": "105Pd", "quadrupole_coupling_size_MHz": 63.4, "highest_NQR_line_MHz": 18.9}, "Ag": {"Vzz_1e21_V_per_m2": 8.11, "asymmetry": 0.32}}}, "structure": {"cell": {"a": 9.021, "b": 3.887, "c": 5.73, "beta": 108.45}, "sites": [["Sc", "2a", 0, 0, 0], ["Pd", "4i", 0.3346, 0, 0.1683], ["Pd", "4i", 0.3349, 0, 0.6727], ["Ag", "2c", 0, 0, 0.5]], "relaxed_in": "r²SCAN", "starting_structure": "a calculated one from the Alexandria database"}, "ground_state": {"method": "r²SCAN", "program": "our DFT code", "energy_above_hull_meV_per_atom": 76, "magnetic_order": "none"}, "notes_on_the_results": {"notes": ["The gradient at Pd1 and Pd2 is what is left of large parts that cancel. In our repeats of gradients over 0.3 × 10²¹ V/m² that passed our other checks, our DFT code's and VASP's sizes differed by over a quarter at 3 of 36 sites of Pd and 12 of 55 of Pt.", "At Pd1, Pd2 and Ag, a coarser mesh of k-points may change the gradient by up to a quarter, or by 0.04 × 10²¹ V/m² where it is small.", "Where the asymmetry is near 1, Vzz's sign and axis say little."]}, "run_times": {"this_property": ["Our DFT code, r²SCAN single point with electric field gradients, 2 runs (6 atoms): 13 s (1,944 k-points) and 42 s (4,500 k-points) on 16 vCPUs."]}}